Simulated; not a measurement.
{"formula": "La2Si2O7", "space_group": "P2_1/c", "property": "point defect", "of": {"defect": "O vacancy", "site": ["O", "4e", 0.4294, 0.1445, 0.4208]}, "method": {"name": "r²SCAN supercell at one k-point, searched from several starting structures in PBEsol, corrected for its size, and set against HSE06's band edges", "program": "VASP 6.6.1, with our DFT code for the band edges and the permittivity, and pydefect 0.10.1 for the correction", "known_error": "Seven anion vacancies' levels were 0.6 eV from measured ones on average; formation energies were 0.5 eV off for Schottky and Frenkel pairs, nearly all in halides, and a like calculation of neutral oxygen vacancies was 0.8 eV off."}, "notes": ["Only the nearest neighbours are listed, so longer bonds may be left out.", "The remaining notes are on the crystal's structure and ground state.", "The gap in r²SCAN is typically 20 to 30% too narrow, by our tests."], "caution": "Some of these results are doubtful; see the notes after them.", "values": {"stable_charges": null, "transition_levels": null, "formation_energy_with_fermi_level_at_valence_band_top_eV": null, "formation_energy_with_fermi_level_in_mid_gap_eV": null}, "structure": {"cell": {"a": 5.444, "b": 8.794, "c": 14.23, "beta": 112.09}, "sites": [["La", "4e", 0.0201, 0.189, 0.2673], ["La", "4e", 0.346, 0.1097, 0.5891], ["Si", "4e", 0.2945, 0.7431, 0.028], ["Si", "4e", 0.4113, 0.5094, 0.6795], ["O", "4e", 0.0754, 0.6529, 0.0598], ["O", "4e", 0.2277, 0.7339, 0.9077], ["O", "4e", 0.2462, 0.5856, 0.7417], ["O", "4e", 0.2738, 0.035, 0.7538], ["O", "4e", 0.3345, 0.1683, 0.1734], ["O", "4e", 0.3315, 0.5821, 0.5668], ["O", "4e", 0.4294, 0.1445, 0.4208]], "relaxed_in": "r²SCAN", "starting_structure": "a calculated one from the Materials Project"}, "ground_state": {"method": "r²SCAN", "program": "our DFT code", "energy_above_hull_meV_per_atom": 5, "magnetic_order": "none"}, "notes_on_the_results": {"notes": ["Charges from +2 to −2 were calculated, in a supercell of 88 atoms whose images lie 10.3 Å apart. There, at one mean-value k-point, away from Γ, VASP relaxed twelve defect structures with PBEsol, and then, with r²SCAN, the best at each charge that the defect held. A relaxation stops, often at its first step in the second functional, once it is predicted to gain under 4 meV more in the first or 8 meV in the second, and that gain is counted. One that runs out of steps may have up to 50 meV left. The size correction (after Kumagai and Oba) uses a static permittivity of 11.0 to 17.1 by axis. Of three sites it is on the one that is lowest at a charge of +2, by 1.80 and 3.42 eV in PBEsol. Its other charges were started only there, and on another site its levels may differ. Of the seven sites that O has, only three were calculated.", "The band edges are HSE06's, by our DFT code, 6.9 eV apart. Aligned by the mean electrostatic potential, HSE06's valence-band top lies 0.77 eV below r²SCAN's, and its conduction-band bottom 0.57 eV above r²SCAN's, whose gap is 5.60 eV with the supercell's settings. Unless it is said below, a deep level stays put while those edges move, so its depth changes by that edge's shift.", "The defect's levels aren't settled, since at a charge of +1 and −1 a run didn't finish or didn't settle.", "The study goes on without counting those runs of the defect, so none of the numbers below is settled. As the Fermi level rises through the gap, the defect's charge goes from +2 to 0, then −1, then −2. (+2/0) lies 4.16 eV above the valence-band top and 2.78 eV below the conduction-band bottom. It takes more than one electron at once (negative U), and there the charge +1 lies 0.61 eV higher. (0/−1) lies 5.84 eV above the valence-band top and 1.10 eV below the conduction-band bottom. (−1/−2) lies 6.37 eV above the valence-band top and 0.57 eV below the conduction-band bottom.", "At a charge of +2, one O atom nearby moves 1.1 Å towards the site, and then has 2 Si at 1.68 to 1.71 Å, while one other O atom moves 0.8 Å towards the site. At a charge of 0, its nearest Si (at first 1.65 Å away) moves about 0.2 Å inwards. At a charge of −1, with one unpaired electron and 80% of the atoms' spin on three La, its nearest Si (at first 1.65 Å away) moves about 0.2 Å inwards. At a charge of −2, its nearest Si (at first 1.65 Å away) moves about 0.25 Å inwards.", "Formation energy, not settled: 0.16 eV with the Fermi level in mid-gap (−6.78 eV at the valence-band top and −0.13 eV at the conduction-band bottom), under the conditions of growth that favour the defect most, with a chemical potential, counted from the element at 0 K, of −4.76 eV for O, in equilibrium with elemental Si and solid La₂SiO₅ from the Materials Project. Under the conditions that favour it least, it costs 3.66 eV more. Where the energy is below zero, the defect would form until it had moved the Fermi level.", "At a charge of −1 the defect can capture a hole from the valence-band top, which frees 5.84 eV. Its luminescence isn't settled, since its levels aren't, so these numbers are only for information. The atoms then move, by 4.1 amu^½ Å in mass-weighted distance, and give 0.93 eV to phonons, so the emission peaks at 4.90 eV. Of that relaxation, 0.40 eV is the correction for the cell's size, mostly for the ions' polarisation beyond it. The motion and its forces are only those within the cell. By the forces that set off that motion, the phonons' mean energy is 54 meV, and so the Huang–Rhys factor is 17. That makes the band 0.53 eV wide at half its height in the cold, and 0.60 eV at 300 K. The two states' parabolas cross 6.4 eV up, which is the classical barrier to capture without light. Any error in HSE06's gap passes into these energies.", "At a charge of +1 and −1 at least one starting structure didn't settle, or rearranged the whole cell, and is left out. Much of the conduction-band bottom lies on La, whose 4f levels r²SCAN misplaces, so the defect's levels are less sure than usual.", "The remaining notes are on the crystal's structure and ground state.", "The crystal lies 5 meV per atom above another structure of this formula, in space group P4_1."]}, "run_times": {"this_property": ["Our DFT code, r²SCAN single point (44 atoms, 20 k-points): 9 s on 16 vCPUs (AMD EPYC).", "Our DFT code, HSE06 single point with band energies (44 atoms, 18 k-points, bands at 2 k-points): 5.4 min on 32 vCPUs (AMD EPYC).", "Our DFT code, r²SCAN single point with band energies (44 atoms, 36 k-points, bands at 4 k-points): 13 s on 16 vCPUs (AMD EPYC).", "Our DFT code, r²SCAN DFPT Γ-point phonons, permittivity and Born charges with their ground state (44 atoms, 20 k-points, further k-points of its own for the field's response): 2.6 min on 16 vCPUs (AMD EPYC).", "pydefect, finite-size charge corrections, 13 runs: 2 to 3 s each on 4 vCPUs (AMD EPYC), summing to 32 s.", "Its runs, timed or not, include those on the perfect crystal, and any on an element, but not those behind its hull of competing phases."]}}